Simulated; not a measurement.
{"formula": "ScMg2In", "space_group": "P4/mmm", "property": "orbital make-up of the electronic states", "method": {"name": "r²SCAN, with Löwdin's projections of the states", "program": "our DFT code", "known_error": "In our tests on 61 crystals, our DFT code and VASP agreed within 0.05 eV on a centre and 1 point on a share nine times in ten, but another choice of orbitals often changes a share by 10 to 60% of itself, and typically moves a centre by 0.1 eV, or by 0.3 for an early metal's d and 0.7 for a metal's p."}, "notes": ["Our DFT code projects the states on free atoms' orbitals, made orthogonal by Löwdin's method, and our own script averages over energy, so counts and shares are approximate.", "A shell's centre is the mean energy of the middle 80% of its filled states, over all its element's atoms, and its marks are the means around their 10% and 90% points. Its count includes its share of the bonds, so a formally empty shell has one too.", "Energies are from the Fermi level, and states are counted down to −17 eV. A shell may have gaps between its marks, so its centre is a mean and needn't be a level. Weight in a distant band can pull a mark far out, and the centre too.", "Densities of states are of both spins, and are converged to about 5%, except beside narrow peaks and in dips. Those at the Fermi level are averaged over about 0.1 eV, so beside a steep edge they take in its tail.", "The rest of the states lies in shells that aren't named, such as most elements' outer s, or in no orbital, as between the atoms. Most metals' empty p shells aren't projected on, so their neighbours' counts and shares take in part of that weight.", "The d shell of Sc is wide enough to take in part of the neighbours' states, so its weight in the filled states and at the Fermi level can be too high.", "These states are calculated without spin–orbit coupling, which would split In 5p."], "values": {"filled_shells": {"Sc 3d": {"electrons_per_atom": 2.1, "centre_eV": -1.1, "lower_mark_eV": -3.6, "upper_mark_eV": -0.2}, "In 5s": {"electrons_per_atom": 1.5, "centre_eV": -5.59, "lower_mark_eV": -7.2, "upper_mark_eV": -2.6}, "In 5p": {"electrons_per_atom": 3.3, "centre_eV": -2.07, "lower_mark_eV": -4.6, "upper_mark_eV": -0.4}}, "states_at_the_fermi_level_per_eV_per_atom": 0.52, "mean_states_per_eV_per_atom_in_ranges_from_the_fermi_level": {"−1.5 to 0 eV": 0.62, "−0.3 to 0 eV": 0.61, "0 to 0.3 eV": 0.46, "0 to 1.5 eV": 0.44}, "shares_at_the_fermi_level_percent": {"Sc 3d": 52, "In 5p": 27, "In 5s": 1, "the rest": 21}, "states_at_the_fermi_level_per_eV_per_atom_of_its_element": {"Sc 3d": 1.08, "In 5s": 0.011, "In 5p": 0.57}}, "structure": {"cell": {"a": 4.368, "c": 4.607}, "sites": [["Sc", "1a", 0, 0, 0], ["Mg", "2e", 0, 0.5, 0.5], ["In", "1c", 0.5, 0.5, 0]], "relaxed_in": "r²SCAN", "starting_structure": "a calculated one from the Alexandria database"}, "ground_state": {"method": "r²SCAN", "program": "our DFT code", "energy_above_hull_meV_per_atom": 0, "magnetic_order": "none"}, "notes_on_the_results": {"notes": ["Within 1.5 eV of the Fermi level the density of states, per eV and atom and averaged over about 0.1 eV, is highest (0.72) at −0.45 eV. Within 1.5 eV of the Fermi level it is lowest (0.37) at +0.50 eV.", "The remaining notes are on the crystal's structure and ground state.", "The crystal's relaxation began in space group Pmmm with 4 atoms in the primitive cell, and ended within 0.03 Å of the higher symmetry of space group P4/mmm."]}, "run_times": {"this_property": ["Our DFT code, r²SCAN single point with density of states (4 atoms, 8×8×8 k-mesh, 3,150-point k-mesh for the density of states): 31 s on 4 vCPUs (AMD EPYC)."]}}